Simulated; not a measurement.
{"formula": "La3Pd2Sn4", "space_group": "C2/m", "property": "Mössbauer parameters", "of": {"nucleus": "119Sn"}, "method": {"name": "r²SCAN", "program": "dft", "known_error": "In our tests its isomer shifts missed 27 measured ones by 0.12 mm/s on average, and its splittings were typically a quarter off, and too large for tin(II)."}, "notes": ["The parameters are for atoms at rest. Velocities are for the γ ray of 23.87 keV. The splitting has the sign of eQVzz, for the excited level's tabulated quadrupole moment Q of −132 mb (Stone, IAEA, INDC(NDS)-0833, 2021). A site's number counts its element's sites in the structure's order.", "The isomer shift is against CaSnO₃ or SnO₂, from the density at the nucleus by a straight line that is fitted to the measured shifts of 27 sites. How well it ranks similar crystals hasn't been tested.", "Spin–orbit coupling is left out, which can move the gradients at and beside Sn. In our tests it moved some heavy elements' by next to nothing, and Bi's in Bi₂Se₃ by over half."], "structure": {"cell": {"a": 11.685, "b": 4.714, "c": 9.049, "beta": 105.65}, "sites": [["La", "2a", 0, 0, 0], ["La", "4i", 0.3701, 0, 0.3112], ["Pd", "4i", 0.3062, 0, 0.6277], ["Sn", "4i", 0.0863, 0, 0.3974], ["Sn", "4i", 0.2919, 0, 0.9248]], "relaxed_in": "r²SCAN", "starting_structure": "a calculated one from the Alexandria database"}, "values": {"sites": {"Sn1": {"isomer_shift_mm_per_s": 1.85, "quadrupole_splitting_mm_per_s": -1.24, "Vzz_1e21_V_per_m2": 14.1, "asymmetry": 0.61, "Vzz_axis": "at 64° to its shortest bond (to Pd)"}, "Sn2": {"isomer_shift_mm_per_s": 2.02, "quadrupole_splitting_mm_per_s": 1.69, "Vzz_1e21_V_per_m2": -20.4, "asymmetry": 0.13, "Vzz_axis": "at 55° to its shortest bond (to Pd)"}}, "mean_isomer_shift_mm_per_s": 1.94}, "ground_state": {"method": "r²SCAN", "program": "dft", "energy_above_hull_meV_per_atom": 15, "magnetic_order": "none"}, "notes_on_the_results": {"notes": ["By Löwdin's projections, Sn1's valence shell holds 1.39 s and 2.94 p electrons, of which the p orbital along the axis of Vzz holds 0.85 electrons, and the two across it 1.05 each on average; Sn2's valence shell holds 1.40 s and 2.86 p electrons, of which the p orbital along the axis of Vzz holds 1.13 electrons, and the two across it 0.86 each on average. These counts move charge from anions to cations, so they compare only between sites with like neighbours, and to about 0.03 electron. In our tests such counts followed large changes of a gradient, but not always those of about 10%. In a few test crystals an s electron was worth about +3.6 mm/s of shift, and a p electron −0.4."]}, "run_times": {"this_property": ["r²SCAN single point with electric field gradients, 2 runs (9 atoms): 21 s (810 k-points) and 43 s (1,728 k-points) on 16 vCPUs (AMD EPYC).", "r²SCAN single point (9 atoms, 450 k-points): 22 s on 16 vCPUs (AMD EPYC).", "Together these used 23 vCPU-minutes."]}}